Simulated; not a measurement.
{"formula": "Ti3MnPt12", "space_group": "P4/mmm", "property": "magnetic ground state among collinear orders", "method": {"name": "r²SCAN", "program": "dft", "known_error": "On metals of V to Ni other than oxides and halides in our tests, it told rightly whether a magnet has a net moment or is an antiferromagnet in 82 of 96, made strong magnets' net moments 14% too large on average, and gave moments to 13 of 22 that have no magnetic order. Its competing phases and elements may have used any of our builds. Put on one zero, their energies agreed within 0.13 meV per atom in nine of ten, but about one magnetic run in fifty ended in another state."}, "notes": ["The moments are spins alone, and a site's is that within a sphere whose radius is about 0.4 of its atom's shortest bond.", "The values with spin–orbit coupling rest on a further run, with no atom moved and the spins started along c. All the others leave it out.", "Plain r²SCAN's moments in the antiferromagnetic metals that we tested were about right where the measured ones are large, but 1 to 2 μB too high where those are about 2 μB or less. Plain r²SCAN also gives moments, small or large, to many metals that have no magnetic order."], "caution": "Some of these results are doubtful; see the notes after them.", "structure": {"cell": {"a": 3.921, "c": 15.659}, "sites": [["Ti", "1a", 0, 0, 0], ["Ti", "2g", 0, 0, 0.2547], ["Mn", "1b", 0, 0, 0.5], ["Pt", "1c", 0.5, 0.5, 0], ["Pt", "1d", 0.5, 0.5, 0.5], ["Pt", "2h", 0.5, 0.5, 0.2482], ["Pt", "4i", 0, 0.5, 0.1241], ["Pt", "4i", 0, 0.5, 0.372]], "relaxed_in": "r²SCAN", "starting_structure": "a calculated one from the Alexandria database"}, "values": {"magnetic_order": "antiferromagnetic", "kind_of_order_is_decided_in_this_method": true, "net_moment_μB_per_formula_unit": 0.0, "site_moments_μB": {"Mn": [4.23, -4.23]}, "with_spin_orbit": {"sizes_of_spin_moments_μB": {"Mn": 4.22}}, "without_it_on_the_same_k_points": {"sizes_of_spin_moments_μB": {"Mn": 4.23}}, "list_of_orders": [{"order": "the ground state's order (spins opposed in half of the Mn–Mn pairs at 3.92 Å, all at 5.55 Å and none at 15.66 Å)", "energy_meV_per_magnetic_atom": -3.6}, {"order": "spins opposed in half of the Mn–Mn pairs at 3.92 Å, all at 5.55 Å and all at 15.66 Å", "energy_meV_per_magnetic_atom": -3.3}, {"order": "parallel spins", "energy_meV_per_magnetic_atom": 0}, {"order": "spins opposed in none of the Mn–Mn pairs at 3.92 Å, none at 5.55 Å and all at 15.66 Å", "energy_meV_per_magnetic_atom": 0.3}, {"order": "spins opposed in all of the Mn–Mn pairs at 3.92 Å, none at 5.55 Å and all at 15.66 Å", "energy_meV_per_magnetic_atom": 44}]}, "ground_state": {"method": "r²SCAN", "program": "dft", "energy_above_hull_meV_per_atom": 0}, "notes_on_the_results": {"notes": ["By their coarse meshes of k-points, the list's energies can be several meV off.", "Spins are opposed in half of the Mn–Mn pairs at 3.92 Å and in all at 5.55 Å. The spins form alternating (100) layers, 3.9 Å apart.", "This is the lowest state found from seven collinear starts. The list's distances and energies, per Mn, are from rougher runs with fewer k-points, on the structure relaxed from parallel spins. With the full k-points, and relaxed only where that promised a gain, this state lies 4.0 meV per Mn below parallel spins. Relaxing this order promised next to no gain, so its structure is the one to which the parallel start relaxed. The list leaves out further states, from +8.5 up."]}}